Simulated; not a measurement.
{"series": "Responses to fields and strains: GaN with 4 Zn on cation sites and 4 X on cation sites, in a cell of 48 formula units, as a film at 0% strain", "what_changes": "the element X", "about": "These values are gathered from the members' own records, and the series may have further members that aren't given here. A pair of members is compared in the methods that have both. The methods disagree on it if two put it in opposite orders, each by more than any stated margin, and it's otherwise too close to tell if one is within that margin. Signs are counted likewise. A percentage is null where the mean size is within the margin. Agreement between methods doesn't show that they're right.", "quantities": [{"quantity": "the wurtzite phase's static permittivity along c", "methods_and_checks": ["DFT, for one domain at 0 K, from structures that the learned potential PET-MAD proposed. Each functional has its own relaxations. Against measurements, the static permittivity of stress-free cells in r²SCAN+rVV10 had errors of +0 to +1% (2 values) in GaN."], "members": [{"member": "Ti", "r²SCAN+rVV10": 12.26, "r²SCAN": 12.38, "PBEsol": 13.12, "LDA": 12.62}, {"member": "Zr", "r²SCAN+rVV10": 12.95, "r²SCAN": 13.07, "PBEsol": 13.79, "LDA": 13.29}, {"member": "Hf", "r²SCAN+rVV10": 12.41, "r²SCAN": 12.5, "PBEsol": 13.17, "LDA": 12.65}, {"member": "Si", "r²SCAN+rVV10": 10.88, "r²SCAN": 10.99, "PBEsol": 11.59, "LDA": 11.09}], "agreement": {"margin": 0.05, "all methods": {"on_each_member's_sign": {"agree": 4, "disagree": 0}, "on_each_pair's_order": {"agree": 5, "disagree": 0, "too_close_to_tell": 1}}, "r²SCAN against r²SCAN+rVV10": {"on_each_member's_sign": {"agree": 4, "disagree": 0}, "on_each_pair's_order": {"agree": 6, "disagree": 0}, "mean_difference": 0.11, "mean_absolute_difference_as_percent_of_the_mean_size": 0.9, "mean_absolute_difference_in_changes_between_members_as_percent_of_their_mean_size": 1.6}, "PBEsol against r²SCAN+rVV10": {"on_each_member's_sign": {"agree": 4, "disagree": 0}, "on_each_pair's_order": {"agree": 5, "disagree": 0, "too_close_to_tell": 1}, "mean_difference": 0.792, "mean_absolute_difference_as_percent_of_the_mean_size": 6.5, "mean_absolute_difference_in_changes_between_members_as_percent_of_their_mean_size": 8.3}, "LDA against r²SCAN+rVV10": {"on_each_member's_sign": {"agree": 4, "disagree": 0}, "on_each_pair's_order": {"agree": 5, "disagree": 0, "too_close_to_tell": 1}, "mean_difference": 0.287, "mean_absolute_difference_as_percent_of_the_mean_size": 2.4, "mean_absolute_difference_in_changes_between_members_as_percent_of_their_mean_size": 8.6}}}, {"quantity": "the wurtzite phase's e33, in C/m²", "methods_and_checks": ["DFT, for one domain at 0 K, from structures that the learned potential PET-MAD proposed. Each functional has its own relaxations. This quantity wasn't checked against measurements in GaN."], "members": [{"member": "Ti", "r²SCAN+rVV10": 0.9, "r²SCAN": 0.83, "PBEsol": 0.87, "LDA": 0.95}, {"member": "Zr", "r²SCAN+rVV10": 1.2, "r²SCAN": 1.13, "PBEsol": 1.19, "LDA": 1.27}, {"member": "Hf", "r²SCAN+rVV10": 1.19, "r²SCAN": 1.11, "PBEsol": 1.15, "LDA": 1.23}, {"member": "Si", "r²SCAN+rVV10": 0.74, "r²SCAN": 0.67, "PBEsol": 0.71, "LDA": 0.78}], "agreement": {"margin": 0.015, "all methods": {"on_each_member's_sign": {"agree": 4, "disagree": 0}, "on_each_pair's_order": {"agree": 5, "disagree": 0, "too_close_to_tell": 1}}, "r²SCAN against r²SCAN+rVV10": {"on_each_member's_sign": {"agree": 4, "disagree": 0}, "on_each_pair's_order": {"agree": 5, "disagree": 0, "too_close_to_tell": 1}, "mean_difference": -0.0725, "mean_absolute_difference_as_percent_of_the_mean_size": 7.2, "mean_absolute_difference_in_changes_between_members_as_percent_of_their_mean_size": 1.8}, "PBEsol against r²SCAN+rVV10": {"on_each_member's_sign": {"agree": 4, "disagree": 0}, "on_each_pair's_order": {"agree": 5, "disagree": 0, "too_close_to_tell": 1}, "mean_difference": -0.0275, "mean_absolute_difference_as_percent_of_the_mean_size": 2.7, "mean_absolute_difference_in_changes_between_members_as_percent_of_their_mean_size": 5.4}, "LDA against r²SCAN+rVV10": {"on_each_member's_sign": {"agree": 4, "disagree": 0}, "on_each_pair's_order": {"agree": 5, "disagree": 0, "too_close_to_tell": 1}, "mean_difference": 0.05, "mean_absolute_difference_as_percent_of_the_mean_size": 5.0, "mean_absolute_difference_in_changes_between_members_as_percent_of_their_mean_size": 6.0}}}, {"quantity": "the wurtzite phase's d33 with its plane clamped, in pm/V", "methods_and_checks": ["DFT, for one domain at 0 K, from structures that the learned potential PET-MAD proposed. Each functional has its own relaxations. This quantity wasn't checked against measurements in GaN."], "members": [{"member": "Ti", "r²SCAN+rVV10": 2.54, "r²SCAN": 2.34, "PBEsol": 2.57, "LDA": 2.62}, {"member": "Zr", "r²SCAN+rVV10": 3.59, "r²SCAN": 3.4, "PBEsol": 3.76, "LDA": 3.76}, {"member": "Hf", "r²SCAN+rVV10": 3.55, "r²SCAN": 3.34, "PBEsol": 3.63, "LDA": 3.61}, {"member": "Si", "r²SCAN+rVV10": 1.88, "r²SCAN": 1.72, "PBEsol": 1.91, "LDA": 1.95}], "agreement": {"margin": 0.05, "all methods": {"on_each_member's_sign": {"agree": 4, "disagree": 0}, "on_each_pair's_order": {"agree": 5, "disagree": 0, "too_close_to_tell": 1}}, "r²SCAN against r²SCAN+rVV10": {"on_each_member's_sign": {"agree": 4, "disagree": 0}, "on_each_pair's_order": {"agree": 5, "disagree": 0, "too_close_to_tell": 1}, "mean_difference": -0.19, "mean_absolute_difference_as_percent_of_the_mean_size": 6.6, "mean_absolute_difference_in_changes_between_members_as_percent_of_their_mean_size": 2.6}, "PBEsol against r²SCAN+rVV10": {"on_each_member's_sign": {"agree": 4, "disagree": 0}, "on_each_pair's_order": {"agree": 5, "disagree": 0, "too_close_to_tell": 1}, "mean_difference": 0.0775, "mean_absolute_difference_as_percent_of_the_mean_size": 2.7, "mean_absolute_difference_in_changes_between_members_as_percent_of_their_mean_size": 7.7}, "LDA against r²SCAN+rVV10": {"on_each_member's_sign": {"agree": 4, "disagree": 0}, "on_each_pair's_order": {"agree": 5, "disagree": 0, "too_close_to_tell": 1}, "mean_difference": 0.095, "mean_absolute_difference_as_percent_of_the_mean_size": 3.3, "mean_absolute_difference_in_changes_between_members_as_percent_of_their_mean_size": 5.5}}}, {"quantity": "the wurtzite phase's thickness coupling kt², in %", "methods_and_checks": ["DFT, for one domain at 0 K, from structures that the learned potential PET-MAD proposed. Each functional has its own relaxations. This quantity wasn't checked against measurements in GaN."], "members": [{"member": "Ti", "r²SCAN+rVV10": 2.1, "r²SCAN": 1.7, "PBEsol": 1.9, "LDA": 2.2}, {"member": "Zr", "r²SCAN+rVV10": 3.6, "r²SCAN": 3.2, "PBEsol": 3.5, "LDA": 3.9}, {"member": "Hf", "r²SCAN+rVV10": 3.7, "r²SCAN": 3.2, "PBEsol": 3.5, "LDA": 3.8}, {"member": "Si", "r²SCAN+rVV10": 1.4, "r²SCAN": 1.2, "PBEsol": 1.3, "LDA": 1.5}], "agreement": {"margin": 0.15, "all methods": {"on_each_member's_sign": {"agree": 4, "disagree": 0}, "on_each_pair's_order": {"agree": 5, "disagree": 0, "too_close_to_tell": 1}}, "r²SCAN against r²SCAN+rVV10": {"on_each_member's_sign": {"agree": 4, "disagree": 0}, "on_each_pair's_order": {"agree": 5, "disagree": 0, "too_close_to_tell": 1}, "mean_difference": -0.375, "mean_absolute_difference_as_percent_of_the_mean_size": 13.9, "mean_absolute_difference_in_changes_between_members_as_percent_of_their_mean_size": 10.7}, "PBEsol against r²SCAN+rVV10": {"on_each_member's_sign": {"agree": 4, "disagree": 0}, "on_each_pair's_order": {"agree": 5, "disagree": 0, "too_close_to_tell": 1}, "mean_difference": -0.15, "mean_absolute_difference_as_percent_of_the_mean_size": 5.6, "mean_absolute_difference_in_changes_between_members_as_percent_of_their_mean_size": 4.8}, "LDA against r²SCAN+rVV10": {"on_each_member's_sign": {"agree": 4, "disagree": 0}, "on_each_pair's_order": {"agree": 5, "disagree": 0, "too_close_to_tell": 1}, "mean_difference": 0.15, "mean_absolute_difference_as_percent_of_the_mean_size": 5.6, "mean_absolute_difference_in_changes_between_members_as_percent_of_their_mean_size": 7.1}}}, {"quantity": "the wurtzite phase's C33, in GPa", "methods_and_checks": ["DFT, for one domain at 0 K, from structures that the learned potential PET-MAD proposed. Each functional has its own relaxations. Against measurements, the stiffness of stress-free cells in r²SCAN+rVV10 had errors of −2 to +5% (5 values) in GaN."], "members": [{"member": "Ti", "r²SCAN+rVV10": 356.0, "r²SCAN": 353.0, "PBEsol": 338.0, "LDA": 361.0}, {"member": "Zr", "r²SCAN+rVV10": 335.0, "r²SCAN": 331.0, "PBEsol": 316.0, "LDA": 338.0}, {"member": "Hf", "r²SCAN+rVV10": 336.0, "r²SCAN": 333.0, "PBEsol": 318.0, "LDA": 340.0}, {"member": "Si", "r²SCAN+rVV10": 395.0, "r²SCAN": 390.0, "PBEsol": 373.0, "LDA": 400.0}], "agreement": {"margin": 1.5, "all methods": {"on_each_member's_sign": {"agree": 4, "disagree": 0}, "on_each_pair's_order": {"agree": 5, "disagree": 0, "too_close_to_tell": 1}}, "r²SCAN against r²SCAN+rVV10": {"on_each_member's_sign": {"agree": 4, "disagree": 0}, "on_each_pair's_order": {"agree": 5, "disagree": 0, "too_close_to_tell": 1}, "mean_difference": -3.75, "mean_absolute_difference_as_percent_of_the_mean_size": 1.1, "mean_absolute_difference_in_changes_between_members_as_percent_of_their_mean_size": 3.5}, "PBEsol against r²SCAN+rVV10": {"on_each_member's_sign": {"agree": 4, "disagree": 0}, "on_each_pair's_order": {"agree": 5, "disagree": 0, "too_close_to_tell": 1}, "mean_difference": -19.2, "mean_absolute_difference_as_percent_of_the_mean_size": 5.4, "mean_absolute_difference_in_changes_between_members_as_percent_of_their_mean_size": 6.5}, "LDA against r²SCAN+rVV10": {"on_each_member's_sign": {"agree": 4, "disagree": 0}, "on_each_pair's_order": {"agree": 5, "disagree": 0, "too_close_to_tell": 1}, "mean_difference": 4.25, "mean_absolute_difference_as_percent_of_the_mean_size": 1.2, "mean_absolute_difference_in_changes_between_members_as_percent_of_their_mean_size": 3.5}}}]}